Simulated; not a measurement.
{"formula": "VFeIrPt", "space_group": "Pmmm", "property": "Mössbauer parameters", "of": {"nucleus": "193Ir"}, "method": {"name": "r²SCAN", "program": "dft", "known_error": "These runs use the DFT code's usual PAW data, as the ground state did."}, "notes": ["The hyperfine field rests on the calculated magnetic order, leaves out its orbital and dipolar parts, which can be as large, and isn't given as a value. It has hardly been tested at this nucleus, and may be several times off.", "Spin–orbit coupling is left out, which can move the gradients at and beside Ir and Pt. In our tests it moved some heavy elements' by next to nothing, and Bi's in Bi₂Se₃ by over half.", "The gradients are those of the magnetic state, whose order, uneven filling of the orbitals or slight distortion can give a site a gradient or an asymmetry that the structure's symmetry forbids.", "Where the asymmetry is near 1, the signs and Vzz's axis say little.", "The remaining notes are on the crystal's structure and ground state.", "r²SCAN puts the magnetic metals Cr, Fe and Co too low in energy beside many of their compounds, so one that has been made can seem unstable, most of all where that element is among its competing phases.", "r²SCAN can give a metal moments that are too large, or that the real one lacks, and can choose the wrong order."], "structure": {"cell": {"a": 3.693, "b": 3.824, "c": 3.896}, "sites": [["V", "1a", 0, 0, 0], ["Fe", "1g", 0, 0.5, 0.5], ["Ir", "1f", 0.5, 0.5, 0], ["Pt", "1d", 0.5, 0, 0.5]], "relaxed_in": "r²SCAN", "starting_structure": "a calculated one from the Alexandria database"}, "values": {"sites": {"Ir": {"isomer_shift_mm_per_s": 0.63, "quadrupole_splitting_mm_per_s": 1.6, "Vzz_1e21_V_per_m2": 9.05, "asymmetry": 0.97, "contact_hyperfine_field_T": null}}}, "ground_state": {"method": "r²SCAN", "program": "dft", "energy_above_hull_meV_per_atom": 11, "magnetic_order": "ferrimagnetic"}, "notes_on_the_results": {"notes": ["The parameters are for atoms at rest. Velocities are for the γ ray of 73 keV. The splitting has the sign of eQVzz, for the ground level's tabulated quadrupole moment Q of +751 mb (Stone, IAEA, INDC(NDS)-0833, 2021).", "At Ir the asymmetry is so near 1 that the quadrupole splitting and Vzz have no sign.", "At Ir the calculation gives a contact hyperfine field of −26.1 T, counted as positive along the crystal's net spin moment.", "By Löwdin's projections in the DFT code, Ir's d orbitals hold 8.08 electrons, and dxy + dx²−y² − (dxz + dyz)/2 − dz² is −0.01, with z along the axis of Vzz. These counts move charge from anions to cations, so they compare only between sites with like neighbours, and to about 0.03 electron. A positive imbalance makes Vzz more positive, but uneven p orbitals, which aren't counted, often outweigh it.", "The isomer shift is against Ir metal, from the density at the nucleus by a straight line that is fitted to the measured shifts of 7 sites. So few sites make the known error itself unsure, and five of them are complex ions, which we calculated in salts of our own choice."]}, "run_times": {"this_property": ["r²SCAN single point with electric field gradients (4 atoms, 18,480 k-points, spin-polarised): 2.9 min on 16 vCPUs (Intel Xeon).", "r²SCAN single point with electric field gradients on a coarser k-mesh as a check (4 atoms, 7,200 k-points, spin-polarised): 40 s on 16 vCPUs (Intel Xeon).", "r²SCAN single point (4 atoms, 3,744 k-points, spin-polarised): 40 s on 16 vCPUs (AMD EPYC).", "Together these used 68 vCPU-minutes."]}}